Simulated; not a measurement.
{"material": "ZrO2 with Al on 18.8% of the cation sites and compensating vacancies on 4.69% of the O sites, stress-free", "series": ["Fluorite oxides with 6 Al on cation sites and 3 anion vacancies, in a cell of 32 formula units, stress-free: the host changes", "ZrO2 with 2n Al on cation sites and n anion vacancies, in a cell of 32 formula units, stress-free: the number n changes", "ZrO2 with 6 X on cation sites and 3 anion vacancies, in a cell of 32 formula units, stress-free: the element X changes"], "method": "Plane-wave PAW DFT in our DFT code, with static nuclei, in a neutral periodic cell of 32 formula units, Zr26Al6O61. Structures were searched with the learned potential PET-MAD, which also proposed the steps, and relaxed on r²SCAN+rVV10's forces at the k-point (¼, ¼, ¼). Values in r²SCAN, PBEsol and LDA are each relaxed again in that functional, on its own lattice, and HSE06's are single points on the r²SCAN+rVV10 structures. Energies, gaps and charges are taken on four k-points that include Γ, after a search for lower electronic states, which also tries spin in the main method, and in the others if the gap is narrow. A gap is between the last filled and the first empty level there, a defect's included. The smooth cutoff is centred at 570 eV, or 510 eV in HSE06. The cell's edges are free and its angles held. The polar phase's long axis is a, its polar and spacer layers alternate along b, and its polar axis is c. Space groups are those of the pure oxides. The starting state was tested for a plateau by relaxing its atoms further, towards 0.001 eV/Å, and then its cell if they moved, and any fall of over 0.5 meV per formula unit was kept. The reversed states and any minimum on a route weren't tested so. The cations are in one fixed quasi-random arrangement. Coordinations are Hoppe's effective ones, with their weighted bond lengths. The dopants' and vacancies' sites aren't searched again in the reversed state, so it can differ in energy. Uniform reversal is a climbing elastic band on which the rows of anions along c are held in step, as is the ions' net shift along a and b. The atoms are otherwise free. A barrier is its top over the starting state. That top wasn't tested for a second unstable direction, so a lower way may lie beside it. The polarisation is half the charge that a reversal moves along c, by Berry phases. Those phases, and the images' and the reversed state's energies, are at (¼, ¼, ¼). The steepest slope is the field along c at which the band's own path would run downhill throughout. Nothing is relaxed in a field, so it only estimates the intrinsic coercive field. Real films switch by nuclei and moving walls, at lower fields.", "known_errors": ["The checks against measurements give mean differences, for r²SCAN+rVV10 unless another method is named. Our marks were set beforehand. A value's is in brackets, and changes between compositions or stresses have to be within 50% of their size, with 80% going the right way.", "The polarisation by the tetragonal route, against spontaneous ones inferred from Y-doped HfO2 films: 12% off on 3 values (mark 20%). This met our marks.", "That polarisation, against √3 times the remanent one of (111) HfO2 films with Ce, Y or Zr: 2.1 times as large on 5 values (mark 20%); the changes are 46% off; 2 of 2 go the right way. This missed our marks. A remanent value counts only the part of a film that is polar and switches.", "The steepest slope of a uniform reversal's energy against its polarisation, on the route where it's least, against the coercive fields along c of (111) HfO2 films with Ce, Y or Zr: 7.7 times as large on 5 values (mark 50%). This missed our marks. Films switch by nuclei and moving walls.", "Barriers have no measured values. Other dopants weren't checked, nor the effects of vacancies or strain.", "VASP's r²SCAN+rVV10 differs by 4% on 22 barriers (of 74 meV per formula unit on average).", "In undoped crystals, on 24 barriers (of 106 meV per formula unit on average), the differences from the RPA are 5% for r²SCAN+rVV10, 7% for r²SCAN, 5% for PBEsol, 9% for LDA and 12% for HSE06.", "The free path is searched twice, the second time harder, and the lower sound one is kept. ", "Our DFT code warns that the Berry phases' mesh is coarse, but 2×2×4 k-points changed 15 polarisations by 0.3% at most.", "Another quasi-random arrangement of the dopants changed 48 uniform barriers by 11% on average, and 37 meV per formula unit at most."], "doubts": ["Some of these results are doubtful; see the notes after them."], "starting_state": {"r²SCAN+rVV10": {"a_b_c_A": [5.209, 5.01, 5.052], "volume_per_cation_site_A3": 32.96, "by_element": {"Al": {"coordination": 4.6, "bond_A": 1.855, "bader_charge_e": 2.59}, "Zr": {"coordination": 6.4, "bond_A": 2.13, "bader_charge_e": 2.68}, "O": {"coordination": 3.0, "bond_A": 2.065, "bader_charge_e": -1.4}}, "mean_anion_shifts_from_fluorite_A": {"tetragonal_along_a": 0.326, "polar_along_c": 0.178, "antipolar_along_c": 0.202}}, "gap_eV": {"r²SCAN+rVV10": 4.03, "HSE06": 5.15}}, "uniform_reversal": {"by the tetragonal structure": {"motion": "The threefold oxygens go back through their fluorite sites, and the same layers end polar.", "no_band_to_a_reversed_state": "In r²SCAN+rVV10 the reversed state relaxed to a structure nearer to the tetragonal phase. It ended 0.40 Å rms from the pure tetragonal phase, with 5 atoms over 0.7 Å from its sites, and 14% of the way to the polar phase.", "r²SCAN+rVV10": {"tetragonal_minimum": "a distorted one, in which only 68% of the Hf and Zr that could have eight bonds keep them", "anions'_mean_travel_against_the_cations_A": 0.11, "effective_charge_of_an_anion_over_that_travel_e": -2.04, "images": {"charge_switched_uC_per_cm2": [0.0, 5.2, 9.5, 15.4, 19.1, 20.5, 20.7], "energy_meV_per_formula_unit": [0.0, 5.6, 7.4, -2.7, -25.3, -43.4, -52.1], "largest_force_left_eV_per_A": 0.04}}, "top": {"r²SCAN+rVV10": {"a_b_c_A": [5.206, 5.027, 5.039], "volume_per_cation_site_A3": 32.97, "by_element": {"Al": {"coordination": 4.6, "bond_A": 1.848, "bader_charge_e": 2.59}, "Zr": {"coordination": 6.2, "bond_A": 2.128, "bader_charge_e": 2.68}, "O": {"coordination": 2.9, "bond_A": 2.058, "bader_charge_e": -1.4}}, "mean_anion_shifts_from_fluorite_A": {"tetragonal_along_a": 0.319, "polar_along_c": 0.129, "antipolar_along_c": 0.121}}, "gap_eV": {"r²SCAN+rVV10": 4.05, "HSE06": 5.17}}}, "with the layers changing roles": {"motion": "The spacer layers turn polar as the polar ones turn into spacers. Halfway is the Pbcn structure, or the tetragonal one where the antipolar shift vanishes.", "no_band_to_a_reversed_state": "In r²SCAN+rVV10 the reversed state relaxed to a structure nearer to the tetragonal phase. It ended 0.52 Å rms from the pure tetragonal phase, with 12 atoms over 0.7 Å from its sites, and 28% of the way to the antipolar phase."}, "across the cation planes": {"motion": "The threefold oxygens go on through a plane of cations, by the Pbcm structure. That moves charge the opposite way to the other two routes.", "no_band_to_a_reversed_state": "In r²SCAN+rVV10 the reversed state relaxed to a structure nearer to the tetragonal phase. It ended 0.34 Å rms from the pure tetragonal phase, with 1 atom over 0.7 Å from its sites, and 29% of the way to the polar phase."}}, "notes_on_the_results": {"doubts": ["The cell that is listed as the polar phase is strongly distorted, and lies 33% of the way to the tetragonal phase. The other energies count from it."]}, "run_times": ["tighter r²SCAN+rVV10 relaxations of the phases in our DFT code, 12 runs (93 atoms): 52 to 88 s each on 8 vCPUs (AMD EPYC).", "one route's r²SCAN+rVV10 relaxations and elastic bands in our DFT code, with starts and steps from PET-MAD, 3 runs (93 atoms): 266 to 1,019 s each on 8 vCPUs (AMD EPYC).", "r²SCAN+rVV10 single points in our DFT code, with a search for lower electronic states and Bader charges (93 atoms): 412 s on 16 vCPUs (AMD EPYC).", "the phases, bands and saddle relaxed again in r²SCAN, in our DFT code, with steps from PET-MAD (93 atoms): 144 s on 8 vCPUs (AMD EPYC).", "tighter r²SCAN relaxations of the phases in our DFT code (93 atoms): 579 s on 8 vCPUs (Intel Xeon).", "r²SCAN single points in our DFT code, with a search for lower electronic states (93 atoms): 136 s on 16 vCPUs (AMD EPYC).", "the phases, bands and saddle relaxed again in PBEsol, in our DFT code, with steps from PET-MAD (93 atoms): 187 s on 8 vCPUs (AMD EPYC).", "tighter PBEsol relaxations of the phases in our DFT code (93 atoms): 103 s on 8 vCPUs (AMD EPYC).", "PBEsol single points in our DFT code, with a search for lower electronic states (93 atoms): 40 s on 16 vCPUs (AMD EPYC).", "the phases, bands and saddle relaxed again in LDA, in our DFT code, with steps from PET-MAD (93 atoms): 168 s on 8 vCPUs (AMD EPYC).", "tighter LDA relaxations of the phases in our DFT code (93 atoms): 122 s on 8 vCPUs (AMD EPYC).", "LDA single points in our DFT code, with a search for lower electronic states (93 atoms): 35 s on 16 vCPUs (AMD EPYC).", "HSE06 single points in our DFT code, with a search for lower electronic states (93 atoms): 36 s on one H200.", "r²SCAN+rVV10 single points in our DFT code, with a search for lower electronic states and Berry phases (93 atoms): 120 s on 16 vCPUs (AMD EPYC).", "r²SCAN+rVV10 single points in our DFT code, with a search for lower electronic states, 2 runs (93 atoms): 65 to 67 s each on 16 vCPUs (AMD EPYC)."]}